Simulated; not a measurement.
{"formula": "RbCeS2", "space_group": "R-3m", "property": "effective masses", "method": {"name": "r²SCAN+rVV10 without spin–orbit coupling or phonons, as the bare bands' conductivity masses, averaged over each edge's carriers at 300 K", "program": "The DFT code and BoltzTraP2 26.3.1"}, "notes": ["A carrier's mass is the harmonic mean over directions.", "The distance to the next band is the least at one k-point, among the states within 0.1 eV of the edge.", "A density-of-states mass is that of one band with both spins which would hold as many carriers.", "The moments are held in their order, which a real crystal may have lost at 300 K. Another order, even of nearly the same energy, can halve or double a heavy mass.", "Values are capped at 50 mₑ. A heavier mass is only rough, and the interpolation's noise can make it far too light.", "Coordinates of k are in the reciprocal axes of the conventional cell.", "The remaining notes are on the crystal's structure and ground state.", "r²SCAN leaves the 4f electron of trivalent Ce at the Fermi level, which can make an insulator a metal. A partly filled 4f shell has several states in r²SCAN, and a calculation can end in one that is up to 0.1 eV per atom above the lowest.", "r²SCAN+rVV10 can choose the wrong magnetic order, or give one to a crystal that really has none."], "caution": "Some of these results are doubtful; see the notes after them.", "values": {"electron_mass_mₑ": 2.4, "electron_masses_by_direction_mₑ": {"in the ab plane": 2.8, "along c": 1.9}, "electron_density_of_states_mass_mₑ": 2.4, "effective_density_of_conduction_states_at_300_K_per_cm3": 9.2e+19, "conduction_bottom_at": "zone-boundary point k = (0, 0.5, 1)", "distance_to_the_next_conduction_band_of_its_spin_eV": 0.04, "distance_to_the_conduction_bottom_of_the_other_spin_eV": 0.16, "hole_mass_mₑ": 35, "hole_masses_by_direction_mₑ": {"in the ab plane": 23, "along c": "over 50"}, "hole_density_of_states_mass_mₑ": 21, "effective_density_of_valence_states_at_300_K_per_cm3": 2.4e+21, "valence_top_at": "near k = (0.33, 0.33, 0)", "distance_to_the_next_valence_band_of_its_spin_eV": 2.1, "distance_to_the_valence_top_of_the_other_spin_eV": 2.07}, "structure": {"cell": {"a": 4.243, "c": 22.773}, "sites": [["Rb", "3a", 0, 0, 0], ["Ce", "3b", 0, 0, 0.5], ["S", "6c", 0, 0, 0.2331]], "relaxed_in": "r²SCAN+rVV10", "starting_structure": "a measured one from the Crystallography Open Database"}, "ground_state": {"method": "r²SCAN+rVV10", "program": "dft", "energy_above_hull_meV_per_atom": 0, "magnetic_order": "ferromagnetic", "kind_of_order_is_decided_in_this_method": false}, "notes_on_the_results": {"notes": ["Holes, whose edge lies at a point near k = (0.33, 0.33, 0): 23.3 mₑ in the ab plane and 1500 along c, with a harmonic mean of 34.7. Their density-of-states mass, that of one band with both spins which would hold as many carriers as all their valleys do, is 21.1 mₑ. At the edge's own wavevector, the next band of its spin lies 2.50 eV lower. Among the states within 0.1 eV of the edge, that vertical distance falls to about 2.10 eV. The other spin's edge lies about 2.07 eV lower.", "The gap of these bands, 0.80 eV, is well under HSE06's, 2.97, so their edges may be other states than the real ones, or have other shapes.", "The conduction band may be cerium's 4f, which r²SCAN misplaces.", "The remaining notes are on the crystal's structure and ground state.", "The magnetic order is undecided, since the lowest states are too close to rank with confidence.", "The gap depends on the order: in r²SCAN+rVV10 and on the same k-points, another state, with opposed spins and no net moment, has a gap that is 0.07 eV wider.", "Beside the open 4f shell of trivalent Ce, the gap in r²SCAN+rVV10 usually opens at the 4f levels, and one of this size was typically a third of HSE06's in our tests."], "on_the_method": {"known_error": "We have no test on magnets or on bands as narrow as its holes', whose masses depend strongly on the functional, and whose real carriers often hop as small polarons."}}, "run_times": {"this_property": ["r²SCAN+rVV10 single point with band energies, 2 runs (4 atoms, 512 k-points, spin-polarised): 28 s (bands at 1 k-point) and 31 s (bands at 58 k-points) on 4 vCPUs (AMD EPYC).", "r²SCAN+rVV10 single point with band energies, 4 runs (4 atoms, 512 k-points, spin-polarised): from 12 s (bands at 104 k-points) to 22 s (bands at 320 k-points) on 16 vCPUs (AMD EPYC), summing to 68 s.", "BoltzTraP2, band interpolation and Boltzmann transport (4 atoms, 6 bands, 271 irreducible k-points): 5 s on 4 vCPUs (AMD EPYC).", "Together these used 22 vCPU-minutes."]}}